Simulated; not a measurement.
{"formula": "CuGaCr4S8", "space_group": "F-43m", "property": "Bader charges", "method": {"name": "r²SCAN, with Bader's analysis of the density", "program": "our DFT code", "known_error": "In our tests on over 100 crystals, our DFT code's and VASP's mean charges of an element differed by 0.01 e in the median, and by about 0.3 e at most, in perchlorates, where our DFT code's match a calculation with all the electrons."}, "notes": ["Sites are numbered by element in the order of the structure's list, and are given only where an element's atoms differ by 0.05 e or more.", "A Bader charge is not an oxidation state: in a salt it's usually smaller, and in an alloy it also counts how the atoms share the space.", "Our own script averages the atoms' charges, and gives any maximum of the density on a bond between two like atoms of a non-metal or metalloid to those atoms.", "The remaining notes are on the crystal's structure and ground state.", "r²SCAN can choose the wrong magnetic order, or give one to a crystal that really has none."], "caution": "The crystal's structure or ground state is in some doubt; see the notes after the results.", "structure": {"cell": {"a": 9.942}, "sites": [["Cu", "4a", 0, 0, 0], ["Ga", "4c", 0.25, 0.25, 0.25], ["Cr", "16e", 0.6283, 0.6283, 0.6283], ["S", "16e", 0.3831, 0.3831, 0.3831], ["S", "16e", 0.8669, 0.8669, 0.8669]], "relaxed_in": "r²SCAN", "starting_structure": "a calculated one from the Materials Project"}, "values": {"mean_charges_e": {"Cu": 0.59, "Ga": 1.34, "Cr": 1.41, "S": -0.95}, "charges_of_unlike_sites_e": {"S1": -0.98, "S2": -0.91}, "mean_basin_volumes_Å3": {"Cu": 14.0, "Ga": 12.7, "Cr": 9.6, "S": 22.6}}, "ground_state": {"method": "r²SCAN", "program": "our DFT code", "energy_above_hull_meV_per_atom": 0, "magnetic_order": "antiferromagnetic"}, "notes_on_the_results": {"notes": ["The remaining notes are on the crystal's structure and ground state.", "Without a U, the gap in r²SCAN of a compound with moments on an open d shell can be several times too narrow."]}, "run_times": {"this_property": ["Our DFT code, r²SCAN single point with Bader charges (28 atoms, 108 k-points, spin-polarised): 84 s on 16 vCPUs (AMD EPYC)."]}}